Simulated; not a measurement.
{"formula": "LaV3O9", "space_group": "P2_1/m", "property": "a calculation that gave no result", "of": {"calculation": "a core-hole calculation", "settings": {"element": "La", "functional": "hse06"}}, "method": {"name": "a core-hole calculation in HSE06, for the crystal as relaxed in r²SCAN", "program": "dft"}, "notes": ["The remaining notes are on the crystal's structure and ground state.", "In our tests on thirteen oxides of pentavalent V, the gap in r²SCAN was from 13% narrower than the measured one to 30% wider, and more often wider."], "structure": {"cell": {"a": 4.974, "b": 9.489, "c": 7.44, "beta": 100.25}, "sites": [["La", "2e", 0.0784, 0.25, 0.0009], ["V", "2e", 0.7358, 0.25, 0.3487], ["V", "4f", 0.4441, 0.5725, 0.3011], ["O", "2e", 0.0654, 0.25, 0.3532], ["O", "2e", 0.6141, 0.25, 0.125], ["O", "2e", 0.7165, 0.25, 0.723], ["O", "4f", 0.2227, 0.0089, 0.1442], ["O", "4f", 0.2817, 0.1096, 0.7815], ["O", "4f", 0.3883, 0.5926, 0.5598]], "relaxed_in": "r²SCAN", "starting_structure": "a calculated one from the Materials Project"}, "ground_state": {"method": "r²SCAN", "program": "dft", "energy_above_hull_meV_per_atom": 14, "magnetic_order": "none"}, "notes_on_the_results": {"notes": ["It was stopped before it finished."]}, "run_times": {"this_calculation": ["HSE06 single point (26 atoms, 12 k-points): 15 s on 16 vCPUs (AMD EPYC).", "r²SCAN DFPT permittivity and Born charges with their ground state (26 atoms, 63 k-points, 63-point k-mesh for the density and further k-points of its own for the field's response): 25 s on 16 vCPUs (AMD EPYC).", "pydefect, image-charge correction: 1 s on 4 vCPUs (AMD EPYC).", "HSE06 ΔSCF core-level binding energy from a ground state and a spin-polarised core-hole run, unfinished (78 atoms, 4 k-points): 6.0 h on 32 vCPUs (AMD EPYC).", "Together these used 192 vCPU-hours."]}}